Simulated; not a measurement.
{"formula": "Na3GaP2", "space_group": "Ibam", "property": "band gap under pressure", "method": {"name": "r²SCAN, from cells of slightly less and more volume with the shape and atoms relaxed, at 0 K", "program": "dft", "known_error": "In our tests of r²SCAN on nine mostly stiff crystals without moments, the gap's dE/d ln V was on average 1.0 eV from the measured one and its dE/dP 7 meV per GPa, though a soft crystal's error per GPa can be many times that."}, "notes": ["The remaining notes are on the crystal's structure and ground state.", "The gap in r²SCAN is typically 20 to 30% too narrow, by our tests."], "caution": "Some of these results are doubtful; see the notes after them.", "structure": {"cell": {"a": 6.746, "b": 13.023, "c": 6.162}, "sites": [["Na", "4a", 0, 0, 0.25], ["Na", "8j", 0.1881, 0.3117, 0], ["Ga", "4b", 0.5, 0, 0.25], ["P", "8j", 0.1991, 0.601, 0]], "relaxed_in": "r²SCAN", "starting_structure": "a calculated one, made by putting other elements into a structure from the Materials Project or the Crystallography Open Database and relaxing it with the learned potential PET-OMat"}, "values": {"gap_slope_with_pressure_meV_per_GPa": 15.9, "gap_slope_with_log_volume_eV": -0.4, "least_direct_gap_slope_with_log_volume_eV": null, "hydrostatic_bulk_modulus_GPa": 25.3}, "ground_state": {"method": "r²SCAN", "program": "dft", "energy_above_hull_meV_per_atom": 0, "band_gap_eV": 1.47, "magnetic_order": "none"}, "notes_on_the_results": {"notes": ["With 2% less and more volume (steps of 0.02 in ln V), and the shape and atoms relaxed, the pressure changes by +0.51 and −0.50 GPa, which is a bulk modulus of 25.3 GPa. Each 1% of volume changes a by 0.67%, b by 0.01% and c by 0.32%.", "The r²SCAN gap changes by +8 meV when squeezed and by −8 meV when stretched, so dE/d ln V is −0.40 eV and dE/dP is 15.9 meV per GPa.", "The least direct gap changes by −1 meV when squeezed and by −13 meV when stretched. Those make no single slope. The squeezed side alone gives a dE/d ln V of 0.05 eV and the stretched side −0.67, and neither counts as a result.", "A slope of under 1 eV in the volume is within the method's error, so even its sign is unsure."]}, "run_times": {"this_property": ["r²SCAN relaxation in a fixed cell, 8 runs (12 atoms, 147 k-points): from 4 s (3 steps) to 14 s (4 steps) on 16 vCPUs, summing to 62 s.", "r²SCAN single point with band energies, 3 runs (12 atoms, 32 k-points, bands at 50 k-points): 14 to 16 s each on 4 vCPUs (Intel Xeon), summing to 46 s.", "Together these used 20 vCPU-minutes."]}}